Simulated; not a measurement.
{"formula": "CoMnWO6", "space_group": "P-31c", "property": "phonon spectrum", "method": {"name": "harmonic phonons by finite displacements in r²SCAN+U", "program": "The DFT code for the forces and phonopy 4.13 for the interpolation, with our own scripts for the force constants and sums", "known_error": "In our tests of r²SCAN on magnetic insulators, mostly with a U, the highest optical frequency at Γ, without any longitudinal shift, was typically 1% from the measured one and at worst 35% (17 crystals), and the entropy, which lacks the spins' part, up to 22% too low (4)."}, "notes": ["The force constants are from frozen waves at 4 distinct wavevectors, on a superlattice that is at least 9 Å across.", "The LO–TO splitting is from Born charges and ε∞ found by perturbation theory with PBEsol+U, on the crystal as relaxed in PBEsol+U, with a U of 3.32 eV on Co, 3.9 eV on Mn and 6.2 eV on W, so the longitudinal modes and the highest frequency are less sure than the rest.", "On a superlattice under 10 Å across the displacements may be off by 5% or more, since it has few of the long waves on which they rest.", "The sums over the modes are given whether or not the crystal survives to each temperature, and leave out anharmonicity, thermal expansion and the spins' part.", "The forces are those of its calculated ferrimagnetic order at 0 K.", "An instability between the calculated wavevectors could be missed, as could a weak one to a uniform strain.", "The Debye temperature is that of a Debye spectrum with the same mean frequency, and can lie far from the usual one, which rests on the sound waves.", "The dispersion's lines are in the reciprocal axes of the conventional cell, and run from Γ up to the wave that doubles the primitive cell. A point with * is interpolated, which is least sure for the lowest branches, and can make a real mode imaginary. At ζ = 0 the longitudinal modes have their shift for that direction. On a superlattice under 10 Å across, a low mode with * can be off by half or more, as one was in our test of HfVGe.", "The values leave out spin–orbit coupling.", "The remaining notes are on the crystal's structure and ground state.", "In our tests on oxides, the gap in r²SCAN with a U missed measured ones by 0.5 eV on average, and was about as often too wide as too narrow.", "r²SCAN+U can choose the wrong magnetic order, or give one to a crystal that really has none."], "values": {"has_imaginary_modes": false, "highest_frequency_cm-1": 807, "optical_frequencies_at_gamma_cm-1": [83, 83, 94, 102, 166, 166, 167, 179, 200, 200, 211, 241, 241, 256, 256, 276, 276, 297, 297, 305, 332, 382, 385, 385, 394, 394, 407, 467, 467, 476, 476, 480, 495, 495, 501, 508, 508, 587, 600, 600, 608, 614, 626, 626, 638, 638, 653, 653, 708, 799, 800], "frequencies_at_zone_boundary_cm-1": {"A": [53, 53, 53, 53, 84, 84, 136, 136, 186, 186, 186, 186, 223, 223, 252, 252, 252, 252, 282, 282, 282, 282, 316, 316, 391, 391, 391, 391, 397, 397, 473, 473, 473, 473, 492, 492, 499, 499, 499, 499, 611, 611, 611, 611, 611, 611, 648, 648, 648, 648, 704, 704, 800, 800], "M": [73, 83, 86, 105, 126, 150, 164, 171, 172, 175, 177, 184, 207, 214, 227, 247, 262, 262, 263, 276, 306, 309, 323, 324, 341, 354, 354, 360, 409, 425, 464, 467, 490, 500, 500, 504, 508, 515, 531, 555, 569, 590, 600, 619, 619, 628, 647, 652, 662, 690, 695, 715, 801, 805], "L": [82, 82, 94, 94, 136, 136, 173, 173, 174, 174, 180, 180, 206, 206, 238, 238, 255, 255, 274, 274, 311, 311, 330, 330, 336, 336, 359, 359, 417, 417, 467, 467, 494, 494, 500, 500, 513, 513, 543, 543, 583, 583, 606, 606, 631, 631, 644, 644, 677, 677, 706, 706, 803, 803]}, "dispersion_cm-1": {"(ζ, 0, 0)": {"ζ = 0": [0, 0, 0, 83, 83, 94, 102, 166, 167, 172, 179, 200, 200, 211, 241, 247, 256, 256, 276, 297, 297, 305, 324, 332, 382, 385, 394, 394, 396, 407, 467, 476, 476, 480, 495, 495, 501, 506, 508, 587, 593, 600, 600, 608, 614, 626, 638, 638, 645, 653, 708, 715, 799, 800], "ζ = 1/4*": [54, 62, 89, 92, 116, 129, 131, 164, 171, 173, 180, 186, 191, 198, 232, 249, 250, 275, 277, 291, 303, 318, 323, 326, 350, 367, 370, 375, 408, 419, 464, 480, 482, 489, 492, 502, 511, 515, 517, 572, 578, 602, 606, 611, 612, 620, 641, 643, 656, 667, 709, 717, 799, 805], "ζ = 1/2": [73, 83, 86, 105, 126, 150, 164, 171, 172, 175, 177, 184, 207, 214, 227, 247, 262, 262, 263, 276, 306, 309, 323, 324, 341, 354, 354, 360, 409, 425, 464, 467, 490, 500, 500, 504, 508, 515, 531, 555, 569, 590, 600, 619, 619, 628, 647, 652, 662, 690, 695, 715, 801, 805]}, "(ζ, ζ, 0)": {"ζ = 0": [0, 0, 0, 83, 83, 94, 102, 166, 167, 172, 179, 200, 200, 211, 241, 247, 256, 256, 276, 297, 297, 305, 324, 332, 382, 385, 394, 394, 396, 407, 467, 476, 476, 480, 495, 495, 501, 506, 508, 587, 593, 600, 600, 608, 614, 626, 638, 638, 645, 653, 708, 715, 799, 800], "ζ = 1/3*": [96, 96, 104, 115, 136, 136, 164, 166, 166, 168, 193, 193, 205, 205, 239, 254, 254, 263, 288, 288, 303, 303, 332, 340, 340, 345, 360, 360, 393, 406, 452, 459, 489, 489, 506, 506, 518, 518, 522, 522, 589, 589, 620, 620, 623, 631, 631, 631, 691, 694, 694, 707, 805, 805], "ζ = 1/2": [73, 83, 86, 105, 126, 150, 164, 171, 172, 175, 177, 184, 207, 214, 227, 247, 262, 262, 263, 276, 306, 309, 323, 324, 341, 354, 354, 360, 409, 425, 464, 467, 490, 500, 500, 504, 508, 515, 531, 555, 569, 590, 600, 619, 619, 628, 647, 652, 662, 690, 695, 715, 801, 805]}, "(0, 0, ζ)": {"ζ = 0": [0, 0, 0, 83, 83, 102, 127, 166, 166, 167, 200, 200, 211, 220, 241, 241, 256, 256, 276, 276, 297, 297, 306, 332, 382, 385, 385, 394, 394, 407, 467, 467, 476, 476, 480, 495, 495, 503, 508, 508, 600, 600, 608, 614, 626, 626, 638, 638, 653, 653, 686, 708, 799, 800], "ζ = 1/4*": [27, 27, 48, 74, 74, 100, 129, 154, 173, 173, 196, 196, 218, 222, 245, 245, 255, 255, 277, 277, 292, 292, 309, 326, 387, 388, 388, 394, 394, 405, 469, 469, 476, 476, 483, 495, 495, 500, 505, 505, 603, 603, 609, 613, 620, 620, 642, 642, 652, 652, 693, 708, 800, 800], "ζ = 1/2": [53, 53, 53, 53, 84, 84, 136, 136, 186, 186, 186, 186, 223, 223, 252, 252, 252, 252, 282, 282, 282, 282, 316, 316, 391, 391, 391, 391, 397, 397, 473, 473, 473, 473, 492, 492, 499, 499, 499, 499, 611, 611, 611, 611, 611, 611, 648, 648, 648, 648, 704, 704, 800, 800]}}, "density_of_states": {"bin_width_cm-1": 50, "percent_of_modes": [0, 6, 5, 12, 5, 8, 9, 5, 3, 8, 9, 4, 11, 5, 3, 0, 3]}, "mean_frequency_cm-1": 397, "mean_frequency_by_element_cm-1": {"Co": 182, "Mn": 337, "W": 172, "O": 480}, "debye_temperature_of_the_mean_frequency_K": 761, "widest_gap_cm-1": 79, "branch_groups": [{"branches": 30, "range_cm-1": [0, 425], "kinetic_energy_percent": {"O": 47, "Co": 20, "W": 19, "Mn": 14}}, {"branches": 22, "range_cm-1": [448, 720], "kinetic_energy_percent": {"O": 90}}, {"branches": 2, "range_cm-1": [799, 807], "kinetic_energy_percent": {"O": 99}}], "zero_point_energy_meV_per_atom": 73.8, "vibrational_free_energy_meV_per_atom": {"50 K": 74, "100 K": 72, "200 K": 65, "298 K": 51, "600 K": -27, "1000 K": -185}, "vibrational_entropy_J_per_K_mol_atoms": {"50 K": 1.0, "100 K": 3.8, "200 K": 10.7, "298 K": 17.1, "600 K": 31.6, "1000 K": 43.7}, "isochoric_heat_capacity_J_per_K_mol_atoms": {"50 K": 2.2, "100 K": 6.5, "200 K": 13.8, "298 K": 18.1, "600 K": 22.8, "1000 K": 24.1}, "isochoric_specific_heat_at_298_K_J_per_g_K": 0.414, "mean_on_site_force_constant_N_per_m": {"Co": 126, "Mn": 459, "W": 540, "O": 245}, "rms_displacement_along_one_axis_at_298_K_Å": {"Co": 0.074, "Mn": 0.061, "W": 0.062, "O": 0.072}, "rms_displacement_along_one_axis_at_0_K_Å": {"Co": 0.042, "Mn": 0.036, "W": 0.028, "O": 0.052}, "rms_displacement_by_axis_at_298_K_Å": {"Co": {"c": 0.077, "perpendicular to c": 0.072}, "Mn": {"c": 0.068, "perpendicular to c": 0.057}, "W": {"c": 0.07, "perpendicular to c": 0.057}, "O": {"c": 0.074, "perpendicular to c": 0.071}}}, "structure": {"cell": {"a": 4.955, "c": 8.915}, "sites": [["Co", "2b", 0, 0, 0], ["Mn", "2c", "1/3", "2/3", 0.25], ["W", "2d", "2/3", "1/3", 0.25], ["O", "12i", 0.0028, 0.3563, 0.1338]], "relaxed_in": "r²SCAN+U (U = 2.3 eV on Co, 1.7 eV on Mn and 3 eV on W)", "starting_structure": "a calculated one from the Alexandria database"}, "ground_state": {"method": "r²SCAN+U", "program": "dft", "energy_above_hull_meV_per_atom": 59, "magnetic_order": "ferrimagnetic"}, "notes_on_the_results": {"notes": ["The optical frequencies at Γ are without the shift of the longitudinal modes, which takes none above the highest.", "The zone's boundary is listed only where a wave doubles the cell. The softest mode there has 50% of its kinetic energy on W, 24% on O, 15% on Mn and 11% on Co, and moves the atoms mostly perpendicular to c."]}, "run_times": {"this_property": ["r²SCAN+U single point, 48 runs (spin-polarised): from 12 s (18 atoms, 192 k-points) to 5.2 min (36 atoms, 96 k-points) on 16 vCPUs, summing to 1.9 h.", "PBEsol+U single point, 5 runs (18 atoms, spin-polarised): from 12 s (75 k-points) to 33 s (320 k-points) on 4 vCPUs (Intel Xeon), summing to 85 s.", "PBEsol+U search for the lowest filling of the orbitals, 2 runs (18 atoms, 18 k-points, spin-polarised, light settings): 6 to 46 s each on 4 vCPUs (Intel Xeon).", "PBEsol+U relaxation (18 atoms, 75 k-points, spin-polarised, 6 steps): 8 s on 16 vCPUs (AMD EPYC).", "PBEsol+U single point with band energies, 3 runs (18 atoms, 320 k-points, spin-polarised): from 8 s (bands at 31 k-points) to 14 s (bands at 69 k-points) on 16 vCPUs (AMD EPYC), summing to 34 s.", "PBEsol+U DFPT permittivity and Born charges with their ground state (18 atoms, 75 k-points, further k-points of its own for the field's response, spin-polarised): 47 s on 16 vCPUs (AMD EPYC).", "phonopy, phonon spectrum and thermal properties from given force constants (18 atoms): 6 s on 4 vCPUs (AMD EPYC).", "phonopy, phonon density of states from given force constants (18 atoms): 3 s on 4 vCPUs (AMD EPYC).", "phonopy, phonon dispersion from given force constants (18 atoms): 2 s on 4 vCPUs (AMD EPYC).", "Together these used 30 vCPU-hours."]}}